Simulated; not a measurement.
{"formula": "RbLuO2", "space_group": "R-3m", "property": "electronic permittivity and Born charges", "method": {"name": "HSE06 perturbation theory, with the ions held, on the structure from r²SCAN", "program": "dft", "known_error": "In our tests of HSE06 on 19 crystals without moments, the electronic permittivity was typically 2% from the measured one, and at worst 35% too low."}, "notes": ["The indices and the reflectance, at normal incidence, hold well below the gap and above the vibrations, and the polarisability is by Clausius and Mossotti's relation. A single permittivity is a mean over directions, and the single index and the reflectance follow from the mean electronic permittivity. The principal indices are listed lowest first, and the birefringence is their spread.", "Tensors have x along a and y in the plane of a and b, and a Born tensor is that of the atom at its site's listed position, with a row for each direction of the field.", "The structure's stability wasn't tested in HSE06.", "The remaining notes are on the crystal's structure and ground state.", "The gap in r²SCAN is typically 20 to 30% too narrow, by our tests."], "values": {"electronic_permittivity": 3.37, "refractive_index": 1.84, "principal_refractive_indices": [1.781, 1.862, 1.862], "birefringence": 0.081, "reflectance_below_the_gap": 0.087, "electronic_polarisability_Å3_per_formula_unit": 6.84, "electronic_permittivity_tensor": [[3.47, 0, 0], [0, 3.47, 0], [0, 0, 3.17]], "born_charges_e": [{"site": "Rb", "mean": 1.29, "tensor": [[1.08, 0, 0], [0, 1.08, 0], [0, 0, 1.73]]}, {"site": "Lu", "mean": 3.51, "tensor": [[4.03, 0, 0], [0, 4.03, 0], [0, 0, 2.46]]}, {"site": "O", "mean": -2.4, "tensor": [[-2.55, 0, 0], [0, -2.55, 0], [0, 0, -2.1]]}]}, "structure": {"cell": {"a": 3.4, "c": 19.464}, "sites": [["Rb", "3a", 0, 0, 0], ["Lu", "3b", 0, 0, 0.5], ["O", "6c", 0, 0, 0.2246]], "relaxed_in": "r²SCAN", "starting_structure": "a measured one from the Crystallography Open Database"}, "ground_state": {"method": "r²SCAN", "program": "dft", "energy_above_hull_meV_per_atom": 0, "magnetic_order": "none"}, "run_times": {"this_property": ["HSE06 single point (4 atoms, 49 k-points): 5 s on 16 vCPUs (AMD EPYC).", "HSE06 DFPT permittivity and Born charges with their ground state (4 atoms, 49 k-points, further k-points of its own for the field's response): 16 s on 16 vCPUs (AMD EPYC).", "Together these used 5.6 vCPU-minutes."]}}